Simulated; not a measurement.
{"formula": "Pd13Te3", "space_group": "Fd-3m", "property": "Bader charges", "method": {"name": "r²SCAN, with Bader's analysis of the density", "program": "our DFT code", "known_error": "In our tests on over 100 crystals, our DFT code's and VASP's mean charges of an element differed by 0.01 e in the median, and by about 0.3 e at most, in perchlorates, where our DFT code's match a calculation with all the electrons."}, "notes": ["Sites are numbered by element in the order of the structure's list, and are given only where an element's atoms differ by 0.05 e or more.", "A Bader charge is not an oxidation state: in a salt it's usually smaller, and in an alloy it also counts how the atoms share the space.", "Our own script averages the atoms' charges, and gives any maximum of the density on a bond between two like atoms of a non-metal or metalloid to those atoms.", "Electrons between the atoms, as in an electride, count as an atom's unless the density has a maximum there.", "The values leave out spin–orbit coupling."], "structure": {"origin_choice": 2, "cell": {"a": 12.788}, "sites": [["Pd", "8a", 0.125, 0.125, 0.125], ["Pd", "16d", 0.5, 0.5, 0.5], ["Pd", "32e", 0.2605, 0.2605, 0.2605], ["Pd", "48f", 0.3623, 0.125, 0.125], ["Te", "8b", 0.375, 0.375, 0.375], ["Te", "16c", 0, 0, 0]], "relaxed_in": "r²SCAN", "starting_structure": "a measured one from the Crystallography Open Database"}, "values": {"mean_charges_e": {"Pd": -0.11, "Te": 0.46}, "charges_of_unlike_sites_e": {"Te1": 0.59, "Te2": 0.4}, "mean_basin_volumes_Å3": {"Pd": 16.0, "Te": 17.8}}, "ground_state": {"method": "r²SCAN", "program": "our DFT code", "energy_above_hull_meV_per_atom": 9, "magnetic_order": "none"}, "run_times": {"this_property": ["Our DFT code, r²SCAN single point with Bader charges (32 atoms, 6×6×6 k-mesh): 33 s on 16 vCPUs (AMD EPYC)."]}}